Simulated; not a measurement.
{"formula": "Ba3Lu2MoO9", "space_group": "P-3m1", "property": "orbital make-up of the electronic states", "method": {"name": "r²SCAN, with Löwdin's projections of the states", "program": "our DFT code", "known_error": "In our tests on 61 crystals, our DFT code and VASP agreed within 0.05 eV on a centre and 1 point on a share nine times in ten, but another choice of orbitals often changes a share by 10 to 60% of itself, and typically moves a centre by 0.1 eV, or by 0.3 for an early metal's d and 0.7 for a metal's p."}, "notes": ["Our DFT code projects the states on free atoms' orbitals, made orthogonal by Löwdin's method, and our own script averages over energy, so counts and shares are approximate.", "A shell's centre is the mean energy of the middle 80% of its filled states, over all its element's atoms, and its marks are the means around their 10% and 90% points. Its count includes its share of the bonds, so a formally empty shell has one too.", "What a shell has below the lowest energy that is counted, as in the 2s bands of N, O and F, is left out, so its count can be short.", "Energies are from the valence-band top, and states are counted down to −12 eV, or −17 for Ba 5p. A shell may have gaps between its marks, so its centre is a mean and needn't be a level. Weight in a distant band can pull a mark far out, and the centre too.", "The shares of the highest filled and the lowest empty state are means over any states that are degenerate with them. Those within 0.3 eV can differ, since a flatter band nearby can outweigh that state.", "The rest of the states lies in shells that aren't named, such as most elements' outer s, or in no orbital, as between the atoms. Most metals' empty p shells aren't projected on, so their neighbours' counts and shares take in part of that weight.", "The empty d shell of Ba is projected on for the shares, and not for the counts.", "The d shells of Ba and Lu are wide enough to take in part of the neighbours' states, so their weight in the filled states can be too high.", "r²SCAN puts Lu's filled 4f levels too high, so their centre is too shallow, and their share of the highest filled states can be too high.", "These states are calculated without spin–orbit coupling, which would split Ba 5p and Lu 4f.", "The remaining notes are on the crystal's structure and ground state.", "The gap in r²SCAN is typically 20 to 30% too narrow, by our tests."], "values": {"filled_shells": {"Ba 5p": {"electrons_per_atom": 5.9, "centre_eV": -11.27, "lower_mark_eV": -11.5, "upper_mark_eV": -10.6}, "Lu 5d": {"electrons_per_atom": 1.4, "centre_eV": -2.64, "lower_mark_eV": -7.0, "upper_mark_eV": -1.1}, "Lu 4f": {"electrons_per_atom": 14.0, "centre_eV": -1.48, "lower_mark_eV": -2.1, "upper_mark_eV": -0.8}, "Mo 4d": {"electrons_per_atom": 3.4, "centre_eV": -4.73, "lower_mark_eV": -5.3, "upper_mark_eV": -3.9}, "O 2p": {"electrons_per_atom": 5.0, "centre_eV": -2.23, "lower_mark_eV": -4.7, "upper_mark_eV": -0.6}}, "shares_within_0.3_eV_of_the_valence_band_top_percent": {"O 2p": 71, "Lu 4f": 23, "Lu 5d": 2, "Ba 5d": 2, "the rest": 2}, "shares_within_0.3_eV_of_the_conduction_band_bottom_percent": {"Mo 4d": 58, "O 2p": 25, "Lu 5d": 6, "Ba 5d": 6, "the rest": 4}, "shares_of_the_highest_filled_state_percent": {"O 2p": 73, "Lu 4f": 23, "Lu 5d": 1, "the rest": 2}, "shares_of_the_lowest_empty_state_percent": {"Mo 4d": 60, "O 2p": 19, "Lu 5d": 9, "Ba 5d": 7, "the rest": 4}}, "structure": {"cell": {"a": 5.959, "c": 7.291}, "sites": [["Ba", "1a", 0, 0, 0], ["Ba", "2d", "1/3", "2/3", 0.3193], ["Lu", "2d", "1/3", "2/3", 0.8327], ["Mo", "1b", 0, 0, 0.5], ["O", "3e", 0.5, 0, 0], ["O", "6i", 0.1534, 0.8466, 0.6507]], "relaxed_in": "r²SCAN", "starting_structure": "a calculated one from the Materials Project"}, "ground_state": {"method": "r²SCAN", "program": "our DFT code", "energy_above_hull_meV_per_atom": 0, "magnetic_order": "none"}, "notes_on_the_results": {"notes": ["The highest energy at which Ba 5p holds most of the states is −10.96 eV, and the next band begins 5.50 eV above that."]}, "run_times": {"this_property": ["Our DFT code, r²SCAN single point with density of states, 2 runs (15 atoms, 100 k-points, 968-point k-mesh for the density of states): 11 to 26 s each on 16 vCPUs.", "Of these, the runs added for the analysis of the shells (methods run: r²SCAN) used 2.9 vCPU-minutes.", "Of these, the runs added for the analysis of the band edges (methods run: r²SCAN) used 6.9 vCPU-minutes.", "A calculation may also rest on runs that weren't added for it."]}}